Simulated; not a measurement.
{"formula": "Sc3Mg2Zn2", "space_group": "C2/m", "property": "orbital make-up of the electronic states", "method": {"name": "r²SCAN, with Löwdin's projections of the states", "program": "our DFT code", "known_error": "In our tests on 61 crystals, our DFT code and VASP agreed within 0.05 eV on a centre and 1 point on a share nine times in ten, but another choice of orbitals often changes a share by 10 to 60% of itself, and typically moves a centre by 0.1 eV, or by 0.3 for an early metal's d and 0.7 for a metal's p."}, "notes": ["Our DFT code projects the states on free atoms' orbitals, made orthogonal by Löwdin's method, and our own script averages over energy, so counts and shares are approximate.", "A shell's centre is the mean energy of the middle 80% of its filled states, over all its element's atoms, and its marks are the means around their 10% and 90% points. Its count includes its share of the bonds, so a formally empty shell has one too.", "In our tests against measurement (in arXiv:1505.05245 and arXiv:2007.11150), r²SCAN put the d states of Zn and Cd 1.6 to 3.2 eV too high.", "Energies are from the Fermi level, and states are counted down to −17 eV. A shell may have gaps between its marks, so its centre is a mean and needn't be a level. Weight in a distant band can pull a mark far out, and the centre too.", "Densities of states are of both spins, and are converged to about 5%, except beside narrow peaks and in dips. Those at the Fermi level are averaged over about 0.1 eV, so beside a steep edge they take in its tail.", "The rest of the states lies in shells that aren't named, such as most elements' outer s, or in no orbital, as between the atoms. Most metals' empty p shells aren't projected on, so their neighbours' counts and shares take in part of that weight.", "The d shell of Sc is wide enough to take in part of the neighbours' states, so its weight in the filled states and at the Fermi level can be too high."], "values": {"filled_shells": {"Sc 3d": {"electrons_per_atom": 2.2, "centre_eV": -1.11, "lower_mark_eV": -3.5, "upper_mark_eV": -0.1}, "Zn 3d": {"electrons_per_atom": 9.9, "centre_eV": -7.24, "lower_mark_eV": -7.6, "upper_mark_eV": -7.0}}, "states_at_the_fermi_level_per_eV_per_atom": 0.84, "mean_states_per_eV_per_atom_in_ranges_from_the_fermi_level": {"−1.5 to 0 eV": 0.72, "−0.3 to 0 eV": 0.89, "0 to 0.3 eV": 0.76, "0 to 1.5 eV": 0.75}, "shares_at_the_fermi_level_percent": {"Sc 3d": 76, "the rest": 24}, "states_at_the_fermi_level_per_eV_per_atom_of_its_element": {"Sc 3d": 1.49, "Zn 3d": 0.014}}, "structure": {"cell": {"a": 10.054, "b": 4.633, "c": 6.124, "beta": 91.94}, "sites": [["Sc", "2a", 0, 0, 0], ["Sc", "4i", 0.3841, 0, 0.3224], ["Mg", "4i", 0.3062, 0, 0.8165], ["Zn", "4i", 0.1117, 0, 0.4277]], "relaxed_in": "r²SCAN", "starting_structure": "a calculated one from the Alexandria database"}, "ground_state": {"method": "r²SCAN", "program": "our DFT code", "energy_above_hull_meV_per_atom": 64, "magnetic_order": "none"}, "notes_on_the_results": {"notes": ["Within 1.5 eV of the Fermi level the density of states, per eV and atom and averaged over about 0.1 eV, is highest (1.02) at +1.10 eV. Within 1.5 eV of the Fermi level it is lowest (0.48) at −1.40 eV."]}, "run_times": {"this_property": ["Our DFT code, r²SCAN single point with density of states (7 atoms, 486 k-points, 2,816-point k-mesh for the density of states): 26 s on 16 vCPUs (AMD EPYC)."]}}